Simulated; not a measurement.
{"formula": "Cu2BeGeS4", "space_group": "I-42m", "property": "refractive index and optical absorption", "method": {"name": "r²SCAN by independent particles, moved to HSE06's gap, without excitons, local fields, phonons or spin–orbit coupling", "program": "dft", "known_error": "In our tests on 54 crystals with direct gaps over 1.2 eV, it missed the refractive index measured below the gap by 3% on average, while Abbe numbers were about a quarter too high, and absorption near the edge was often only half the measured."}, "notes": ["The onsets share the error of HSE06's gap. In our tests on 80 compounds of Cu or Ag, HSE06 missed the measured gap by 0.35 eV on average, and was usually too narrow.", "The remaining notes are on the crystal's structure and ground state.", "r²SCAN puts Cu's and Ag's filled d levels too high, so such a compound's gap is typically 0.6 to 1.1 eV too narrow, and can close."], "caution": "Some of these results are doubtful; see the notes after them.", "structure": {"cell": {"a": 5.072, "c": 10.664}, "sites": [["Cu", "4d", 0, 0.5, 0.25], ["Be", "2a", 0, 0, 0], ["Ge", "2b", 0, 0, 0.5], ["S", "8i", 0.2399, 0.2399, 0.1198]], "relaxed_in": "r²SCAN", "starting_structure": "a calculated one, made by putting other elements into a structure from the Materials Project or the Crystallography Open Database and relaxing it with the learned potential PET-OMat"}, "values": {"refractive_index_at_long_wavelengths": 2.65, "electronic_permittivity": 7.03, "refractive_index_at_589_nm": 2.95, "refractive_index_at_589_nm_by_polarisation": {"across c": 2.87, "along c": 3.11}, "birefringence_at_long_wavelengths": 0.127, "birefringence_at_589_nm": 0.241, "abbe_number": null, "onset_of_direct_absorption_at_1_per_μm_eV": 1.66, "onset_above_band_gap_eV": 0.12, "onset_of_direct_absorption_at_10_per_μm_eV": 2.75, "direct_absorption_at_589_nm_per_μm": 3.6, "efficiency_of_an_ideal_solar_cell_0.5_μm_thick_by_direct_absorption_percent": 25.9}, "ground_state": {"method": "r²SCAN", "program": "dft", "energy_above_hull_meV_per_atom": 26, "magnetic_order": "none"}, "notes_on_the_results": {"notes": ["Every transition is moved up by 0.86 eV, which makes the least direct gap 1.63 eV, as in HSE06. The band gap in HSE06 is 1.53 eV, and without phonons nothing is absorbed between the two.", "The transition across r²SCAN's least direct gap, at Γ, is allowed: its Kane energy 2|p|²/m is 1.2 eV, as a mean over polarisations (1.8 across c and 0.00 along c). That is summed over the 2 transitions within about 0.03 eV of the lowest.", "Some polarisation reaches 1 per μm at 1.64 eV, and at 2.02 eV all of them do, a spread of 0.39 eV. By axis, it is first reached at 1.64 eV across c and 2.02 eV along c.", "Up to 9 eV, the mean ε₂, smoothed, has 5 peaks, of which the lowest in energy and the most prominent are 3.7 at 3.8 eV, 8.7 at 5.8 eV, 9.1 at 6.4 eV and 8.5 at 7.8 eV.", "Light of 589 nm lies above the direct gap, so the index there is the real part of a complex one, which we haven't tested and which can change fast with the wavelength. The mean index doesn't rise from 656 nm to 486, where it is 2.89 and 2.89, so it has no Abbe number.", "Sunlight (AM1.5G) offers 27.8 mA/cm² above the band gap of 1.53 eV, of which a film 500 nm thick on a mirror, with no reflection at its front, absorbs 22.8. With only the radiative loss of a perfect absorber with that gap, a film's efficiency would be 25.9%. That is as uncertain as the absorption near the edge.", "The shift exceeds the gap that it corrects, so the strength of the absorption near the edge is uncertain."]}, "run_times": {"this_property": ["HSE06 single point with band energies (8 atoms, 147 k-points, bands at 1 k-point): 43 s on 16 vCPUs (AMD EPYC).", "r²SCAN single point with independent-particle optics, 2 runs (8 atoms, 245 k-points): 12 s (1 k-point for the optics, 12 empty bands) and 85 s (29 empty bands) on 4 vCPUs (AMD EPYC).", "Together these used 18 vCPU-minutes."]}}